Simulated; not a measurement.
{"formula": "Nb4Co2N", "space_group": "Fd-3m", "property": "electron–phonon coupling and superconductivity", "method": {"name": "An attempt at harmonic phonons and their coupling to the electrons by linear response in r²SCAN, without spin–orbit coupling", "program": "dft", "known_error": "In our tests, several metals that have been made had an imaginary phonon in PBEsol, and of the 48 that didn't, three had one in r²SCAN."}, "notes": ["The run wasn't on the structure given, but on the one to which it relaxes again in r²SCAN without moments.", "The remaining notes are on the crystal's structure and ground state.", "r²SCAN can give a metal moments that are too large, or that the real one lacks, and can choose the wrong order."], "values": {"electron_phonon_coupling_lambda": null, "superconducting_temperature_K": null}, "structure": {"origin_choice": 2, "cell": {"a": 11.601}, "sites": [["Nb", "16c", 0, 0, 0], ["Nb", "48f", 0.4385, 0.125, 0.125], ["Co", "32e", 0.2076, 0.2076, 0.2076], ["N", "16d", 0.5, 0.5, 0.5]], "relaxed_in": "r²SCAN", "starting_structure": "a calculated one from the Materials Project"}, "ground_state": {"method": "r²SCAN", "program": "dft", "energy_above_hull_meV_per_atom": 0, "magnetic_order": "ferromagnetic"}, "notes_on_the_results": {"notes": ["No value is given. The ground state has moments, which a run in PBEsol didn't keep, and this calculation is of the crystal without them.", "In r²SCAN it has an imaginary harmonic phonon, of 3.8i meV at Γ. The crystal may distort, or be held by its atoms' own motion, or the functional may be wrong. A mode this small can also come from too few k-points. Over the two modes of that frequency, Nb has 74% of the atoms' mean square displacement and Co 24%. Of the mean square motion between Nb and its nearest neighbours (Co and N), nearly all is across the bonds."]}, "run_times": {"this_property": ["r²SCAN single point, 2 runs (28 atoms): 14 s (3×3×3 k-mesh) and 33 s (6×6×6 k-mesh) on 4 vCPUs (AMD EPYC).", "r²SCAN relaxation (28 atoms, 5×5×5 k-mesh, 7 steps): 18 s on 16 vCPUs (AMD EPYC).", "r²SCAN DFPT electron–phonon coupling with its ground state, Boltzmann resistivity and Eliashberg equations, stopped early after an imaginary phonon (28 atoms, 108 k-points, 4-point q-mesh): 3.1 min on 60 vCPUs (AMD EPYC).", "Together these used 3.2 vCPU-hours."]}}